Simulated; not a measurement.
{"formula": "Cs2US2Cl4", "space_group": "C2/m", "property": "electric field gradients and quadrupole couplings", "method": {"name": "r²SCAN+rVV10", "program": "dft", "known_error": "In our tests on 74 crystals, 83 quadrupole couplings of various elements lay typically 10% from the measured ones, and within 25% four times in five, though small ones can be far off."}, "notes": ["The gradients are for atoms at rest. Vzz is the tensor's principal value of largest size. A coupling is the size of eQVzz/h, for the isotope's tabulated quadrupole moment Q (Stone, IAEA, INDC(NDS)-0833, 2021). The gradients are calculated with harder PAW data than usual, which can change the gradients at elements other than U by about a tenth.", "Spin–orbit coupling is left out, which can move the gradients at and beside U. In our tests it moved some heavy elements' by next to nothing, and Bi's in Bi₂Se₃ by over half.", "The remaining notes are on the crystal's structure and ground state.", "Where empty 5f levels set the gap, that in r²SCAN+rVV10 can be far narrower than a hybrid functional's, and we haven't tested it against measurement.", "With spin–orbit coupling a gap in r²SCAN+rVV10 is usually too narrow, so it needn't be nearer the real one than the gap without."], "caution": "Some of these results are doubtful; see the notes after them.", "structure": {"cell": {"a": 12.558, "b": 7.398, "c": 5.981, "beta": 90.61}, "sites": [["Cs", "4i", 0.3337, 0, 0.7347], ["U", "2a", 0, 0, 0], ["S", "4i", 0.153, 0, 0.2305], ["Cl", "8j", 0.0853, 0.2535, 0.7595]], "relaxed_in": "r²SCAN+rVV10", "starting_structure": "a calculated one, made by putting other elements into a structure from the Materials Project or the Crystallography Open Database and relaxing it with the learned potential PET-OMat"}, "values": {"sites": {"Cs": {"Vzz_1e21_V_per_m2": 1.14, "asymmetry": 0.62, "isotope": "133Cs", "quadrupole_coupling_size_MHz": 0.094, "highest_NQR_line_MHz": 0.019}, "U": {"Vzz_1e21_V_per_m2": -4.34, "asymmetry": 0.61, "Vzz_axis": "along b"}, "S": {"Vzz_1e21_V_per_m2": 0.36, "asymmetry": 0.07, "isotope": "33S", "quadrupole_coupling_size_MHz": 0.606, "highest_NQR_line_MHz": 0.303}, "Cl": {"Vzz_1e21_V_per_m2": 5.18, "asymmetry": 0.88, "isotope": "35Cl", "quadrupole_coupling_size_MHz": 10.2, "highest_NQR_line_MHz": 5.74}}}, "ground_state": {"method": "r²SCAN+rVV10", "program": "dft", "energy_above_hull_meV_per_atom": 103, "magnetic_order": "none"}, "notes_on_the_results": {"notes": ["Where the asymmetry is near 1, Vzz's sign and axis say little."]}, "run_times": {"this_property": ["r²SCAN+rVV10 single point with electric field gradients (9 atoms, 150 k-points, 800 eV cutoff): 3.6 min on 4 vCPUs (Intel Xeon)."]}}